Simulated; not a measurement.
{"formula": "YPtSi3", "space_group": "I4mm", "property": "orbital make-up of the electronic states", "method": {"name": "r²SCAN, with Löwdin's projections of the states", "program": "our DFT code", "known_error": "In our tests on 61 crystals, our DFT code and VASP agreed within 0.05 eV on a centre and 1 point on a share nine times in ten, but another choice of orbitals often changes a share by 10 to 60% of itself, and typically moves a centre by 0.1 eV, or by 0.3 for an early metal's d and 0.7 for a metal's p."}, "notes": ["Our DFT code projects the states on free atoms' orbitals, made orthogonal by Löwdin's method, and our own script averages over energy, so counts and shares are approximate.", "A shell's centre is the mean energy of the middle 80% of its filled states, over all its element's atoms, and its marks are the means around their 10% and 90% points. Its count includes its share of the bonds, so a formally empty shell has one too.", "Energies are from the Fermi level, and states are counted down to −12 eV, or −17 for Y 4d and Si 3p. A shell may have gaps between its marks, so its centre is a mean and needn't be a level. Weight in a distant band can pull a mark far out, and the centre too.", "Densities of states are of both spins, and are converged to about 5%, except beside narrow peaks and in dips. Those at the Fermi level are averaged over about 0.1 eV, so beside a steep edge they take in its tail.", "The rest of the states lies in shells that aren't named, such as most elements' outer s, or in no orbital, as between the atoms. Most metals' empty p shells aren't projected on, so their neighbours' counts and shares take in part of that weight.", "The d shell of Y is wide enough to take in part of the neighbours' states, so its weight in the filled states and at the Fermi level can be too high.", "These states are calculated without spin–orbit coupling, which would split Pt 5d."], "caution": "The crystal's structure or ground state is in some doubt; see the notes after the results.", "structure": {"cell": {"a": 4.251, "c": 9.562}, "sites": [["Y", "2a", 0, 0, 0], ["Pt", "2a", 0, 0, 0.3538], ["Si", "2a", 0, 0, 0.6001], ["Si", "4b", 0, 0.5, 0.2361]], "relaxed_in": "r²SCAN", "starting_structure": "a calculated one from the Alexandria database"}, "values": {"filled_shells": {"Y 4d": {"electrons_per_atom": 2.1, "centre_eV": -3.58, "lower_mark_eV": -9.2, "upper_mark_eV": -0.7}, "Pt 5d": {"electrons_per_atom": 8.9, "centre_eV": -5.26, "lower_mark_eV": -7.2, "upper_mark_eV": -3.0}, "Si 3p": {"electrons_per_atom": 2.8, "centre_eV": -4.71, "lower_mark_eV": -9.4, "upper_mark_eV": -1.2}}, "states_at_the_fermi_level_per_eV_per_atom": 0.29, "mean_states_per_eV_per_atom_in_ranges_from_the_fermi_level": {"−1.5 to 0 eV": 0.29, "−0.3 to 0 eV": 0.3, "0 to 0.3 eV": 0.28, "0 to 1.5 eV": 0.34}, "shares_at_the_fermi_level_percent": {"Si 3p": 43, "Y 4d": 24, "Pt 5d": 10, "the rest": 23}, "states_at_the_fermi_level_per_eV_per_atom_of_its_element": {"Y 4d": 0.35, "Pt 5d": 0.14, "Si 3p": 0.21}}, "ground_state": {"method": "r²SCAN", "program": "our DFT code", "energy_above_hull_meV_per_atom": 75, "magnetic_order": "none"}, "notes_on_the_results": {"notes": ["Within 1.5 eV of the Fermi level the density of states, per eV and atom and averaged over about 0.1 eV, is highest (0.62) at the upper end of that range. Within 1.5 eV of the Fermi level it is lowest (0.23) at +0.70 eV.", "The remaining notes are on the crystal's structure and ground state.", "Another structure of this formula, one built by analogy in space group Cmmm, lies 36 meV per atom below the crystal."]}, "run_times": {"this_property": ["Our DFT code, r²SCAN single point with density of states (5 atoms, 9×9×9 k-mesh, 17×17×17 k-mesh for the density of states): 61 s on 4 vCPUs (Intel Xeon)."]}}